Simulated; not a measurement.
{"formula": "K2FeGe3Se8", "space_group": "P2_1", "property": "relaxed structure and ground state", "method": {"name": "r²SCAN+D3", "program": "dft", "in_general": "The crystal is relaxed with density functional theory in a plane-wave PAW code, using r²SCAN+D3, with spin. That is r²SCAN, a meta-GGA functional, with the D3(BJ) correction for dispersion forces. DFT starts from a learned potential's guess (PET-MAD or PET-OMat) where that lies near the starting structure, and from the starting structure too where the guess goes far. A few collinear magnetic orders are tried wherever a moment survives, and the relaxation keeps the starting symmetry unless such an order lowers it. All this is at 0 K, for perfectly ordered crystals, without zero-point energy, spin–orbit coupling or a Hubbard U. D3 adds an attraction between pairs of atoms, whose strength goes by their elements and their numbers of neighbours. It is used with Becke–Johnson damping and without its three-body term. D4 has one, but its pair terms differ too, since they depend on charges and have other fitted numbers. In the binding between layers, chains or molecules, that difference outweighed the triples in about half of 38 crystals that we compared. For some elements the pairs' strength can change abruptly with the number of neighbours, which put steps of up to 75 meV per atom in the energies of their measured crystals as we scaled the cells. Such steps turned up with Cr, Mn, Fe, Co, Ni, Ge, Mo, Tc, Ru, Pd, In, Sn, W, Re, Tl and Pb, though seldom with some of them."}, "notes": ["The dispersion term of r²SCAN+D3 can change abruptly with an atom's number of neighbours. As we scaled measured crystals' cells, this put steps of up to 43 meV per atom in the energies of some with Fe, and of up to 5 meV per atom in the energies of some with Ge. We didn't check this crystal or its elements' references for such a step. One could make its cell and energy wrong."], "caution": "Some of these results are doubtful; see the notes after them.", "values": {"volume_Å3_per_atom": 28.27, "density_g_per_cm3": 4.13, "formation_energy_eV_per_atom": -0.655, "band_gap_eV": 0.77, "least_direct_gap_eV": 0.83, "magnetic_order": "antiferromagnetic", "net_spin_moment_μB_per_formula_unit": 0.0, "largest_atomic_spin_moment_μB": 3.31}, "structure": {"cell": {"a": 7.404, "b": 12.267, "c": 17.565, "beta": 97.14}, "sites": [["K", "2a", 0.2183, 0, 0.0775], ["K", "2a", 0.2368, 0.63, 0.5763], ["K", "2a", 0.2481, 0.6746, 0.2063], ["K", "2a", 0.2521, 0.9638, 0.696], ["Fe", "2a", 0.0098, 0.3171, 0.0906], ["Fe", "2a", 0.4472, 0.8248, 0.391], ["Ge", "2a", 0.0448, 0.2988, 0.597], ["Ge", "2a", 0.2514, 0.2722, 0.9267], ["Ge", "2a", 0.2691, 0.2477, 0.265], ["Ge", "2a", 0.2698, 0.363, 0.4278], ["Ge", "2a", 0.3138, 0.3875, 0.7698], ["Ge", "2a", 0.4832, 0.8383, 0.8919], ["Se", "2a", 0.0133, 0.8936, 0.5256], ["Se", "2a", 0.0282, 0.1732, 0.1868], ["Se", "2a", 0.034, 0.7337, 0.0376], ["Se", "2a", 0.0575, 0.4489, 0.686], ["Se", "2a", 0.2085, 0.6894, 0.3931], ["Se", "2a", 0.2245, 0.9479, 0.8906], ["Se", "2a", 0.2253, 0.4347, 0.2995], ["Se", "2a", 0.2557, 0.4463, 0.0971], ["Se", "2a", 0.2741, 0.1991, 0.8012], ["Se", "2a", 0.2942, 0.4593, 0.8952], ["Se", "2a", 0.2993, 0.1759, 0.3929], ["Se", "2a", 0.3088, 0.1947, 0.6006], ["Se", "2a", 0.4029, 0.9247, 0.2682], ["Se", "2a", 0.438, 0.7279, 0.7755], ["Se", "2a", 0.4827, 0.9455, 0.5028], ["Se", "2a", 0.4995, 0.2002, 0.0096]], "relaxed_in": "r²SCAN+D3", "starting_structure": "a calculated one from the Materials Project", "before_relaxation": {"space_group": "P2_1", "cell": {"a": 7.582, "b": 12.625, "c": 17.846, "beta": 95.96}, "sites": [["K", "2a", 0.2229, 0, 0.0796], ["K", "2a", 0.2371, 0.6272, 0.5769], ["K", "2a", 0.2416, 0.6771, 0.2055], ["K", "2a", 0.258, 0.961, 0.6949], ["Fe", "2a", 0.0072, 0.3177, 0.0915], ["Fe", "2a", 0.4475, 0.8212, 0.3933], ["Ge", "2a", 0.0466, 0.2978, 0.5969], ["Ge", "2a", 0.2521, 0.2724, 0.9267], ["Ge", "2a", 0.2663, 0.2475, 0.2649], ["Ge", "2a", 0.2718, 0.3609, 0.4273], ["Ge", "2a", 0.3112, 0.3852, 0.7688], ["Ge", "2a", 0.4876, 0.8374, 0.8935], ["Se", "2a", 0.0084, 0.8927, 0.5247], ["Se", "2a", 0.0278, 0.1772, 0.1863], ["Se", "2a", 0.0289, 0.7333, 0.034], ["Se", "2a", 0.0569, 0.4449, 0.6875], ["Se", "2a", 0.2132, 0.6924, 0.3937], ["Se", "2a", 0.2235, 0.943, 0.8922], ["Se", "2a", 0.2246, 0.4322, 0.2998], ["Se", "2a", 0.2452, 0.4403, 0.0973], ["Se", "2a", 0.2774, 0.1991, 0.8014], ["Se", "2a", 0.2897, 0.4571, 0.894], ["Se", "2a", 0.2993, 0.1762, 0.3925], ["Se", "2a", 0.3161, 0.1976, 0.6], ["Se", "2a", 0.4106, 0.922, 0.2736], ["Se", "2a", 0.4441, 0.7281, 0.7779], ["Se", "2a", 0.4829, 0.9402, 0.5033], ["Se", "2a", 0.4987, 0.2022, 0.0069]]}}, "notes_on_the_results": {"notes": ["Relaxed K₂FeGe₃Se₈: space group P2_1, 56 atoms in the primitive cell, 28.27 Å³ per atom, 4.13 g/cm³", "Neighbours: K1 has 8 Se at 3.29 to 3.92 Å and 1 Fe at 3.92 Å [2 more Se at 4.40 to 4.41 Å]. K2 has 8 Se at 3.28 to 4.11 Å and 1 Ge at 4.04 Å [1 more Se at 4.37 Å]. K3 has 7 Se at 3.26 to 3.86 Å and 1 Fe at 3.86 Å [2 more Se at 4.42 to 4.44 Å]. K4 has 8 Se at 3.34 to 3.99 Å and 1 Ge at 3.96 Å [1 more Se at 4.52 Å]. Fe1 and Fe2 have 4 Se at 2.40 to 2.47 Å [FeSe₄ tetrahedron, angles 95 to 118°]. Ge1, Ge2, Ge3, Ge4, Ge5 and Ge6 have 4 Se at 2.30 to 2.44 Å [GeSe₄ tetrahedron, angles 97 to 118°]. Se1, Se7 and Se9 have 2 Ge at 2.37 to 2.44 Å (83 to 99° apart) and 3 K at 3.38 to 3.88 Å. Se2, Se8 and Se12 have 1 Ge at 2.30 to 2.33 Å, 1 Fe at 2.40 to 2.44 Å (Ge–Se–Fe 96 to 105°) and 1 K at 3.29 to 3.40 Å. Se3 has 1 Ge at 2.33 Å, 1 Fe at 2.46 Å (Ge–Se–Fe 98°) and 3 K (1 at 3.26, 1 at 3.58 and 1 at 3.85 Å). Se4 and Se16 have 2 Ge at 2.37 to 2.41 Å (97 to 98° apart) and 1 K at 3.32 to 3.52 Å. Se5, Se6 and Se13 have 1 Ge at 2.32 to 2.34 Å, 1 Fe at 2.41 to 2.47 Å (Ge–Se–Fe 97 to 103°) and 2 K at 3.28 to 3.58 Å. Se10 and Se14 have 2 Ge at 2.38 to 2.44 Å (83 to 99° apart) and 2 K at 3.43 to 3.92 Å. Se11 has 2 Ge at 2.39 and 2.40 Å (84° apart) and 2 K at 3.46 and 4.11 Å. Se15 has 1 Ge at 2.31 Å, 1 Fe at 2.45 Å (Ge–Se–Fe 99°) and 2 K at 3.48 and 3.99 Å. The shortest Ge–Ge distance is 3.18 Å and Fe–Ge 3.51 Å.", "DFT ends in this structure both from the starting structure and from a learned potential's guess.", "Formation energy: −0.655 eV per atom, from bcc K (space group Im-3m), ferromagnetic bcc Fe (space group Im-3m), Ge (space group Fd-3m) and trigonal Se (space group P3_121).", "Magnetism: antiferromagnetic, with no net moment. Spins are opposed in all of the Fe1–Fe1 pairs at 6.90 Å and in all of the Fe2–Fe2 pairs at 7.22 Å. The moments within atomic spheres, whose radii are about 0.4 of each atom's shortest bond and so grow with it, are Fe1 ±3.31, Fe2 ±3.31, Se2 ±0.04, Se3 ±0.04, Se5 ±0.04, Se6 ±0.04, Se8 ±0.04, Se12 ±0.05, Se13 ±0.04, Se15 ±0.04 μB. With these spins parallel, the net moment is 4.00 μB per formula unit, which counts the spin outside the spheres too.", "This is the lowest state found from 23 collinear starts. On the structure relaxed from parallel spins, rougher runs with fewer k-points give the states these energies in meV per Fe, by the share of pairs that are opposed: this order (all of Fe1–Fe1 at 6.90 Å, all of Fe2–Fe2 at 7.22 Å, all of Fe1–Fe1 at 7.40 Å and all of Fe1–Fe2 at 8.40 Å), −4.8; all of Fe1–Fe1 at 6.90 Å, none of Fe2–Fe2 at 7.22 Å, all of Fe1–Fe1 at 7.40 Å and all of Fe1–Fe2 at 8.40 Å, −4.7; half of Fe1–Fe1 at 6.90 Å, half of Fe2–Fe2 at 7.22 Å, all of Fe1–Fe1 at 7.40 Å and all of Fe1–Fe2 at 8.40 Å, −4.1; parallel, 0. With the full k-points, and relaxed only where that promised a gain, this state lies 4.7 meV per Fe below parallel spins. Relaxing this order promised next to no gain, so its structure is the one to which the parallel start relaxed. The list leaves out further states, from −4.1 up.", "Band gap (r²SCAN+D3): 0.77 eV, indirect. The least direct gap is 0.83 eV. That is in the zone of the magnetic cell, which is twice as large as the crystal's primitive cell and folds its bands."], "on_the_method": {"caveats": ["D3's coefficients change steeply with this crystal's size, which may have given it a false cell, energy, modulus or magnetic order."]}}, "run_times": {"this_calculation": ["The learned potential PET-OMat, first guess at the structure, which DFT may not use (56 atoms): 21 s on 4 vCPUs (AMD EPYC).", "r²SCAN+D3 single point, 35 runs: from 34 s (56 atoms, 8 k-points, light settings) to 6.5 min (112 atoms, 18 k-points, spin-polarised) on 16 vCPUs, summing to 66 min.", "r²SCAN+D3 relaxation, 2 runs (56 atoms, spin-polarised): 2.8 min (6 k-points, 6 steps) and 6.4 min (16 k-points, 7 steps) on 16 vCPUs (AMD EPYC).", "r²SCAN+D3 single point with band energies, 2 runs (112 atoms, 18 k-points, spin-polarised): 23 min (bands at 36 k-points) and 24 min (bands at 42 k-points) on 16 vCPUs (AMD EPYC).", "s-dftd3, D3 dispersion energies at several volumes (56 atoms): 2 s on 4 vCPUs (AMD EPYC).", "Together these used 33 vCPU-hours."]}}